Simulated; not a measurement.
{"formula": "Fe2Ni", "space_group": "C2/m", "property": "electric field gradients and quadrupole couplings", "method": {"name": "r²SCAN", "program": "our DFT code", "known_error": "In our tests on 74 crystals, none a known magnet or with a U, 83 quadrupole couplings lay typically 10% from the measured ones, but small ones can be far off, and in four salts with nearly degenerate d orbitals Fe's Mössbauer splittings were mostly 1.6 to 3 times too large."}, "notes": ["The gradients are for atoms at rest. Vzz is the tensor's principal value of largest size. A coupling is the size of eQVzz/h, for the isotope's tabulated quadrupole moment Q (Stone, IAEA, INDC(NDS)-0833, 2021). A site's number counts its element's sites in the structure's order.", "The gradient at Ni is less sure than the known error says. In our repeats of gradients over 0.3 × 10²¹ V/m² that passed our other checks, our DFT code's and VASP's sizes differed by over a quarter at 17 of 48 sites of Ni and 12 of 44 of Ir, against 4% of all others.", "The gradients are those of the magnetic state, whose order, uneven filling of the orbitals or slight distortion can give a site a gradient or an asymmetry that the structure's symmetry forbids. Where it makes a site's atoms differ, the largest is given. An NQR line leaves out the hyperfine field of that order, which would split it.", "The remaining notes are on the crystal's structure and ground state.", "r²SCAN puts the magnetic metals Cr, Fe and Co too low in energy beside many of their compounds, so one that has been made can seem unstable, most of all where that element is among its competing phases.", "r²SCAN can give a metal moments that are too large, or that the real one lacks, and can choose the wrong order."], "caution": "Some of these results are doubtful; see the notes after them.", "values": {"sites": {"Fe1": {"Vzz_1e21_V_per_m2": 3.73, "asymmetry": 0.66}, "Fe2": {"Vzz_1e21_V_per_m2": 4.27, "asymmetry": 0.33}, "Fe3": {"Vzz_1e21_V_per_m2": 2.88, "asymmetry": 0.25}, "Ni": {"Vzz_1e21_V_per_m2": -2.71, "asymmetry": 0.29, "Vzz_axis": "at 42° to its shortest bond (to Fe)", "isotope": "61Ni", "quadrupole_coupling_size_MHz": 10.6, "highest_NQR_line_MHz": 5.38}}}, "structure": {"cell": {"a": 8.916, "b": 2.885, "c": 5.646, "beta": 108.36}, "sites": [["Fe", "2a", 0, 0, 0], ["Fe", "2c", 0, 0, 0.5], ["Fe", "4i", 0.3322, 0, 0.1691], ["Ni", "4i", 0.3378, 0, 0.6717]], "relaxed_in": "r²SCAN", "starting_structure": "a calculated one from the Alexandria database"}, "ground_state": {"method": "r²SCAN", "program": "our DFT code", "energy_above_hull_meV_per_atom": 47, "magnetic_order": "ferromagnetic"}, "notes_on_the_results": {"notes": ["By Löwdin's projections, Ni's d orbitals hold 8.79 electrons, and dxy + dx²−y² − (dxz + dyz)/2 − dz² is −0.06, with z along the axis of Vzz. These counts move charge from anions to cations, so they compare only between sites with like neighbours, and to about 0.03 electron. A positive imbalance makes Vzz more positive, but uneven p orbitals, which aren't counted, often outweigh it.", "At Fe1, Fe2 and Fe3, a coarser mesh of k-points may change the gradient by up to a quarter, or by 0.04 × 10²¹ V/m² where it is small.", "The remaining notes are on the crystal's structure and ground state.", "The crystal's relaxation moved far from the starting structure.", "Another structure of this formula, one from Alexandria in space group Cmcm, lies 10 meV per atom below the crystal."]}, "run_times": {"this_property": ["Our DFT code, r²SCAN single point with electric field gradients, 2 runs (6 atoms, spin-polarised): 1.9 min (2,940 k-points) and 2.7 min (6,075 k-points) on 16 vCPUs (AMD EPYC).", "Our DFT code, r²SCAN single point (6 atoms, 1,600 k-points, spin-polarised): 54 s on 16 vCPUs (AMD EPYC).", "Together these used 87 vCPU-minutes."]}}